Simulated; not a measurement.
{"formula": "Zr2CoRh", "space_group": "Pmc2_1", "property": "relaxed structure and formation energy", "method": {"name": "r²SCAN", "program": "dft", "known_error": "On magnetic metals in our tests, it missed measured formation enthalpies by 0.08 eV per atom and volumes by 2% on average. Its competing phases and elements may have used any of our builds. Put on one zero, their energies agreed within 0.13 meV per atom in nine of ten, but about one magnetic run in fifty ended in another state."}, "notes": ["A learned potential took the relaxation's first steps, and DFT finished it. No distortion of lower symmetry was looked for, except any that an order of spins or orbitals brings, so the crystal may be unstable against one.", "The hull is built from a list of measured and predicted phases of these elements, in the same method. Most of those were relaxed by a learned potential and then loosely by DFT, which in a few left the potential's cell as it was.", "In our tests the cohesive energies of 22 transition metals missed by 0.4 eV per atom on average, and a compound carries its elements' errors in proportion.", "The states at the Fermi level are averaged over about 0.1 eV.", "A label such as Zr1 counts that element's sites, in the structure's order.", "The formation energy is relative to ω-Zr (lower in r²SCAN than its usual form), ferromagnetic fcc Co (lower in r²SCAN than its usual form) and fcc Rh.", "Our list of phases has no other structure of this formula, so none was compared.", "r²SCAN puts the magnetic metals Cr, Fe and Co too low in energy beside many of their compounds, so one that has been made can seem unstable, most of all where that element is among its competing phases. In our tests, the formation energies of CoSb, Co₂P, Zr₂Co, HfCo₂, FeGe, FeSi and Cr₃Si lay about 0.1 to 0.2 eV per atom above measured ones, but those of Pt's alloys with Cr or Fe (CrPt₃, FePt, FePt₃ and Fe₃Pt) lay about as far below.", "r²SCAN can give a metal moments that are too large, or that the real one lacks, and can choose the wrong order."], "values": {"formation_energy_eV_per_atom": -0.52, "energy_above_hull_meV_per_atom": 75, "cohesive_energy_eV_per_atom": 5.91, "band_gap_eV": 0.0, "states_at_fermi_level_per_eV_per_atom": 0.47, "unenhanced_sommerfeld_coefficient_mJ_per_K2_per_mol_of_atoms": 1.1, "density_g_per_cm3": 8.3, "volume_Å3_per_atom": 17.22, "magnetic_order": "antiferromagnetic", "kind_of_order_is_decided_in_this_method": true, "net_moment_μB_per_formula_unit": 0.0, "dimensions_of_bonding": 3, "is_polar": true, "nearest_neighbours_Å": {"Zr–Co": 2.51, "Zr–Rh": 2.65}, "neighbours": {"Zr1": "3 Co (1 at 2.51, 1 at 2.73 and 1 at 2.91 Å), 4 Rh at 2.78 Å and 8 Zr at 3.30 to 3.58 Å", "Zr2": "3 Rh (1 at 2.65, 1 at 2.75 and 1 at 2.79 Å), 4 Co (2 at 2.74 and 2 at 2.75 Å) and 8 Zr at 3.23 to 3.58 Å", "Co": "7 Zr at 2.51 to 2.91 Å, 2 Rh at 2.82 Å and 2 Co at 3.17 Å", "Rh": "7 Zr at 2.65 to 2.79 Å, 2 Co at 2.82 Å and 2 Rh at 3.18 Å"}, "lowest_mixture_of_other_formulas": [{"formula": "ZrCo", "space_group": "Pm-3m", "share_of_atoms": 0.5, "formation_energy_eV_per_atom": -0.318, "structure_is_from": "the Materials Project"}, {"formula": "ZrRh", "space_group": "Pnma", "share_of_atoms": 0.5, "formation_energy_eV_per_atom": -0.871, "structure_is_from": "the Materials Project"}], "energy_above_that_mixture_meV_per_atom": 75}, "structure": {"cell": {"a": 4.356, "b": 5.187, "c": 6.098}, "sites": [["Zr", "2a", 0, 0.1224, 0], ["Zr", "2b", 0.5, 0.3982, 0.353], ["Co", "2a", 0, 0.4175, 0.6285], ["Rh", "2b", 0.5, 0.0883, 0.7188]], "relaxed_in": "r²SCAN", "before_relaxation": {"source": "a calculated one from the Open Quantum Materials Database", "space_group": "Pmc2_1", "cell": {"a": 4.355, "b": 5.243, "c": 6.109}, "sites": [["Zr", "2a", 0, 0.1263, 0], ["Zr", "2b", 0.5, 0.3988, 0.3512], ["Co", "2a", 0, 0.4132, 0.6281], ["Rh", "2b", 0.5, 0.0856, 0.7178]]}}, "run_times": {"relaxation_and_ground_state": ["The learned potential PET-OMat, first guess at the structure, which DFT may not use (8 atoms): 10 s on 4 vCPUs (AMD EPYC).", "r²SCAN single point, 5 runs (8 atoms): from 18 s (336 k-points, light settings) to 49 s (336 k-points, spin-polarised, light settings) on 4 vCPUs (AMD EPYC), summing to 2.9 min.", "r²SCAN single point, 14 runs (spin-polarised): from 20 s (8 atoms, 336 k-points, light settings) to 58 s (16 atoms, 336 k-points) on 16 vCPUs, summing to 7.6 min.", "r²SCAN relaxation, 2 runs (spin-polarised): 24 s (8 atoms, 280 k-points, 6 steps) and 69 s (16 atoms, 336 k-points, 5 steps) on 16 vCPUs (AMD EPYC).", "r²SCAN single point with band energies (16 atoms, 336 k-points, bands at 154 k-points, spin-polarised): 77 s on 16 vCPUs (AMD EPYC).", "Together these used 3.0 vCPU-hours."]}}